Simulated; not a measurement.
{"formula": "Y4ZnSe3", "space_group": "I4/mmm", "property": "optical response and colour of a metal", "method": {"name": "r²SCAN", "program": "dft", "known_error": "In our tests on 21 metals, its reflectance near 633 nm missed the measured one by 4 percentage points in the median, but by 19 to 28 in copper, TiN and AuAl₂, and in an earlier test by 38 in VN."}, "notes": ["The spectrum is that of independent particles, without local fields or spin–orbit coupling. The free electrons' damping isn't calculated, but taken as 0.1 eV. The transitions between bands are smeared by 0.1 eV, and their lifetimes, which would smooth peaks and dips, are left out.", "A reflectance is a flat surface's at normal incidence, and the colour is that of its mirror reflection in daylight. They and ε are means over polarisations. The film is free-standing and has that mean ε, and the sunlight is AM1.5G. The sphere is far smaller than the wavelength, and a value for a range is a mean over photon energy.", "The lowest plasmon is taken as the first energy at which ε₁ rises through zero with an ε₂ under 2, or under 5 if that zero is sharp. The strongest peak of energy loss can lie far higher. Over 8 eV ε₁ often grazes zero, so the plasmon can be many eV wide, and another zero could have counted. Its energy hasn't been tested against measurement."], "structure": {"cell": {"a": 5.793, "c": 11.573}, "sites": [["Y", "4c", 0, 0.5, 0], ["Y", "4e", 0, 0, 0.2472], ["Zn", "2a", 0, 0, 0], ["Se", "2b", 0, 0, 0.5], ["Se", "4d", 0, 0.5, 0.25]], "relaxed_in": "r²SCAN", "starting_structure": "a calculated one from the Alexandria database"}, "values": {"unscreened_plasma_energy_of_free_electrons_eV": 2.45, "least_unscreened_plasma_energy_over_polarisations_eV": 2.36, "polarisation_of_plasmon_and_onset": "along c", "lowest_plasmon_eV": 12.07, "interband_onset_eV": null, "reflectance_percent": {"450 nm": 34, "550 nm": 37, "633 nm": 40, "650 nm": 42}, "permittivity_at_633_nm": {"ε1": 0.09, "ε2": 9.4}, "interband_ε2": {"0.5 eV": 40, "0.75 eV": 24, "1 eV": 19, "1.25 eV": 16, "1.5 eV": 14, "2 eV": 9.1, "3 eV": 6.3, "5 eV": 5.4}, "colour_CIELAB": {"L*": 68, "a*": 1, "b*": 4, "C*": 4}, "sunlight_absorbed_by_an_opaque_piece_percent": 55, "daylight_through_a_10_nm_film_percent": 45, "width_of_hyperbolic_range_eV": 0.0, "absorption_of_a_small_sphere_in_water_um2_per_um3": {"400 to 700 nm": 25, "700 to 1350 nm": 9.4}, "mean_interband_ε2_from_800_to_2500_nm": 21}, "ground_state": {"method": "r²SCAN", "program": "dft", "energy_above_hull_meV_per_atom": 13, "magnetic_order": "none"}, "notes_on_the_results": {"notes": ["The free electrons' plasma energy is 2.45 eV (2.4 across c and 2.6 along c). The plasmon is given for light polarised along c, where the crystal conducts best. That polarisation's ε₁ first rises through zero at 0.72 eV, but with an ε₂ of 26 that is too damped to count as a plasmon. The lowest zero that is sharp, or has little loss, is the plasmon at 12.07 eV.", "Up to 8 eV, the mean ε₂ of the transitions between bands has a local peak of 7.5 at 7.0 eV. For light polarised along c, the ε₂ of the transitions between bands is already over 1 at 0.3 eV, the lowest energy that is looked at, so no onset is given. A clear window, in which it stays under 1 just above the plasmon, is looked for only where the plasmon lies under 5 eV.", "At 633 nm, by axis, ε is 0.47 + 8.0i across c and −0.67 + 12i along c. Depending on the polarisation, it reflects 37% across c and 47% along c, a contrast of 9 points by the unrounded values.", "Between 0.5 and 5 eV, a small sphere of it in water absorbs with its most prominent peak at 3.08 eV, where its cross-section for each volume is 37 μm² per μm³ and ε is 0.18 + 6.5i for the polarisation that absorbs most. The sphere's plasmon needs ε₁ near −3.5 and a small ε₂.", "From 0.73 eV to 1.71 eV, ε₁ is negative for one polarisation and positive for another, and that is the widest of several such stretches. But to count as hyperbolic it has to be larger in size than ε₂ in both, and no such range is 0.05 eV wide. Within that stretch it comes nearest at 1.28 eV, where ε is −2.5 + 15i across c and 2.9 + 17i along c."]}, "run_times": {"this_property": ["r²SCAN single point with independent-particle optics (8 atoms, 392 k-points, 75 empty bands): 16 min on 4 vCPUs (AMD EPYC)."]}}